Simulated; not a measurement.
{"formula": "TaFeB", "space_group": "P-62m", "property": "phonon-limited electrical resistivity", "method": {"name": "An attempt at harmonic phonons and their coupling to each spin's electrons by linear response in PBEsol, without spin–orbit coupling", "program": "dft", "known_error": "It leaves out magnons and disorder of the spins, and in our tests it gave 0.24 to 0.79 times the measured resistivities of seven magnets that are ordered at 300 K, and Fe's current a polarisation of 21%, against 77% measured in a film (arXiv:2412.20531)."}, "notes": ["It's in PBEsol since we don't run r²SCAN's linear response on magnets.", "The remaining notes are on the crystal's structure and ground state.", "r²SCAN puts the magnetic metals Cr, Fe and Co too low in energy beside many of their compounds, so one that has been made can seem unstable, most of all where that element is among its competing phases.", "r²SCAN can give a metal moments that are too large, or that the real one lacks, and can choose the wrong order."], "caution": "The crystal's structure or ground state is in some doubt; see the notes after the results.", "values": {"resistivity_300K_microohm_cm": null}, "structure": {"cell": {"a": 6.01, "c": 3.157}, "sites": [["Ta", "3f", 0.4093, 0, 0], ["Fe", "3g", 0.7569, 0, 0.5], ["B", "1a", 0, 0, 0], ["B", "2d", "1/3", "2/3", 0.5]], "relaxed_in": "r²SCAN", "starting_structure": "a calculated one from the Materials Project"}, "ground_state": {"method": "r²SCAN", "program": "dft", "energy_above_hull_meV_per_atom": 32, "magnetic_order": "ferrimagnetic"}, "notes_on_the_results": {"notes": ["No value is given. PBEsol loses its moments, so the response would be of another state than the ground state's. Either state may be the real one.", "The remaining notes are on the crystal's structure and ground state.", "Learned potentials relaxed some other structures of this formula and put them higher, and DFT didn't calculate them, so one may still be lower.", "A non-collinear magnetic order, of which none was calculated, is likely to be lower.", "In its magnetic order, a distortion shifts atoms by up to 0.01 Å, which is averaged out in the structure that is given."]}, "run_times": {"this_property": ["PBEsol single point, 2 runs (9 atoms, spin-polarised): 10 s (96 k-points) and 61 s (960 k-points) on 4 vCPUs (AMD EPYC).", "PBEsol relaxation, 2 runs (9 atoms): 15 s (960 k-points, 4 steps) and 21 s (360 k-points, spin-polarised, 6 steps) on 16 vCPUs (AMD EPYC).", "PBEsol relaxation (9 atoms, 384 k-points, 5 steps): 29 s on 4 vCPUs (AMD EPYC).", "Together these used 16 vCPU-minutes."]}}